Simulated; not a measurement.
{"formula": "Sc5CoPt4", "space_group": "P4/mmm", "property": "Bader charges", "method": {"name": "r²SCAN, with Bader's analysis of the density", "program": "our DFT code", "known_error": "In our tests on over 100 crystals, our DFT code's and VASP's mean charges of an element differed by 0.01 e in the median, and by about 0.3 e at most, in perchlorates, where our DFT code's match a calculation with all the electrons."}, "notes": ["Sites are numbered by element in the order of the structure's list, and are given only where an element's atoms differ by 0.05 e or more.", "A Bader charge is not an oxidation state: in a salt it's usually smaller, and in an alloy it also counts how the atoms share the space.", "Our own script averages the atoms' charges, and gives any maximum of the density on a bond between two like atoms of a non-metal or metalloid to those atoms.", "Electrons between the atoms, as in an electride, count as an atom's unless the density has a maximum there.", "The values leave out spin–orbit coupling.", "The remaining notes are on the crystal's structure and ground state.", "r²SCAN puts the magnetic metals Cr, Fe and Co too low in energy beside many of their compounds, so one that has been made can seem unstable, most of all where that element is among its competing phases.", "r²SCAN can give a metal moments that are too large, or that the real one lacks, and can choose the wrong order."], "values": {"mean_charges_e": {"Sc": 1.63, "Co": -1.34, "Pt": -1.7}, "charges_of_unlike_sites_e": {"Sc1": 1.68, "Sc2": 1.68, "Sc3": 1.55}, "mean_basin_volumes_Å3": {"Sc": 10.2, "Co": 21.0, "Pt": 25.3}}, "structure": {"cell": {"a": 3.285, "c": 16.061}, "sites": [["Sc", "1a", 0, 0, 0], ["Sc", "2g", 0, 0, 0.2031], ["Sc", "2g", 0, 0, 0.4052], ["Co", "1d", 0.5, 0.5, 0.5], ["Pt", "2h", 0.5, 0.5, 0.1012], ["Pt", "2h", 0.5, 0.5, 0.3023]], "relaxed_in": "r²SCAN", "starting_structure": "a calculated one from the Alexandria database"}, "ground_state": {"method": "r²SCAN", "program": "our DFT code", "energy_above_hull_meV_per_atom": 18, "magnetic_order": "antiferromagnetic"}, "run_times": {"this_property": ["Our DFT code, r²SCAN single point with Bader charges (20 atoms, 242 k-points, spin-polarised): 52 s on 16 vCPUs (AMD EPYC)."]}}